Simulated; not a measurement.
{"formula": "La3CoSi3", "space_group": "P-1", "property": "relaxed structure and formation energy", "method": {"name": "r²SCAN", "program": "dft", "known_error": "On magnetic metals in our tests, it missed measured formation enthalpies by 0.08 eV per atom and volumes by 2% on average. Its competing phases and elements may have used any of our builds. Put on one zero, their energies agreed within 0.13 meV per atom in nine of ten, but about one magnetic run in fifty ended in another state."}, "notes": ["A learned potential took the relaxation's first steps, and DFT finished it. No distortion of lower symmetry was looked for, except any that an order of spins or orbitals brings, so the crystal may be unstable against one.", "The hull is built from a list of measured and predicted phases of these elements, in the same method. Most of those were relaxed by a learned potential and then loosely by DFT, which in a few left the potential's cell as it was.", "In our tests the cohesive energies of 22 transition metals missed by 0.4 eV per atom on average, and a compound carries its elements' errors in proportion.", "The states at the Fermi level are averaged over about 0.1 eV.", "A label such as La1 counts that element's sites, in the structure's order.", "The formation energy is relative to double hcp La, ferromagnetic fcc Co (lower in r²SCAN than its usual form) and diamond Si.", "r²SCAN puts the magnetic metals Cr, Fe and Co too low in energy beside many of their compounds, so one that has been made can seem unstable, most of all where that element is among its competing phases. In our tests, the formation energies of CoSb, Co₂P, Zr₂Co, HfCo₂, FeGe, FeSi and Cr₃Si lay about 0.1 to 0.2 eV per atom above measured ones, but those of Pt's alloys with Cr or Fe (CrPt₃, FePt, FePt₃ and Fe₃Pt) lay about as far below.", "r²SCAN can give a metal moments that are too large, or that the real one lacks, and can choose the wrong order."], "caution": "Some of these results are doubtful; see the notes after them.", "structure": {"cell": {"a": 4.28, "b": 6.13, "c": 13.323, "alpha": 90.09, "beta": 98.29, "gamma": 109.51}, "sites": [["La", "2i", 0.027, 0.2666, 0.2681], ["La", "2i", 0.1839, 0.2979, 0.5807], ["La", "2i", 0.366, 0.3384, 0.8873], ["Co", "2i", 0.3886, 0.0579, 0.1016], ["Si", "2i", 0.093, 0.8309, 0.957], ["Si", "2i", 0.3246, 0.873, 0.2607], ["Si", "2i", 0.4766, 0.8855, 0.5757]], "relaxed_in": "r²SCAN", "before_relaxation": {"source": "a calculated one from the Alexandria database", "space_group": "C2/m", "cell": {"a": 11.483, "b": 4.209, "c": 13.967, "beta": 109.16}, "sites": [["La", "4i", 0.0261, 0, 0.3918], ["La", "4i", 0.11, 0, 0.9183], ["La", "4i", 0.2483, 0, 0.2335], ["Co", "4i", 0.2684, 0, 0.6165], ["Si", "4i", 0.3103, 0, 0.4606], ["Si", "4i", 0.4066, 0, 0.9256], ["Si", "4i", 0.4491, 0, 0.7628]]}}, "values": {"formation_energy_eV_per_atom": -0.673, "energy_above_hull_meV_per_atom": 64, "cohesive_energy_eV_per_atom": 5.03, "band_gap_eV": 0.0, "states_at_fermi_level_per_eV_per_atom": 0.51, "unenhanced_sommerfeld_coefficient_mJ_per_K2_per_mol_of_atoms": 1.2, "density_g_per_cm3": 5.71, "volume_Å3_per_atom": 23.25, "magnetic_order": "antiferromagnetic", "kind_of_order_is_decided_in_this_method": true, "net_moment_μB_per_formula_unit": 0.0, "dimensions_of_bonding": 3, "is_polar": false, "nearest_neighbours_Å": {"Co–Si": 2.32, "Si–Si": 2.45, "La–Co": 2.95, "La–Si": 2.99}, "neighbours": {"La1": "6 Si at 2.99 to 3.51 Å, 2 Co at 3.15 and 3.36 Å and 6 La at 3.76 to 3.96 Å", "La2": "7 Si at 3.11 to 3.40 Å and 8 La at 3.76 to 4.12 Å", "La3": "4 Co (1 at 2.95 and 3 at 3.34 to 3.49 Å), 7 Si at 3.01 to 3.74 Å and 5 La at 3.43 to 4.04 Å", "Co": "4 Si (1 at 2.32, 1 at 2.34 and 2 at 2.41 Å), 6 La at 2.95 to 3.49 Å and 1 Co at 3.15 Å", "Si1": "3 Co (1 at 2.32, 1 at 2.34 and 1 at 2.41 Å), 2 Si at 2.76 and 3.43 Å and 6 La at 2.99 to 3.74 Å", "Si2": "1 Co at 2.41 Å, 1 Si at 2.51 Å (Co–Si–Si 120°) and 7 La at 3.03 to 3.51 Å", "Si3": "2 Si at 2.45 and 2.51 Å (114° apart) and 7 La at 3.11 to 3.40 Å"}, "lowest_mixture_of_other_formulas": [{"formula": "LaSi", "space_group": "Cmcm", "share_of_atoms": 0.571, "formation_energy_eV_per_atom": -0.809, "structure_is_from": "the Materials Project"}, {"formula": "LaCoSi", "space_group": "P4/nmm", "share_of_atoms": 0.429, "formation_energy_eV_per_atom": -0.642, "structure_is_from": "the Materials Project"}], "energy_above_that_mixture_meV_per_atom": 64}, "notes_on_the_results": {"notes": ["The crystal's relaxation began in space group C2/m with 14 atoms in the primitive cell, and didn't keep that symmetry.", "Another structure of this formula, one built by analogy with a form of Er₃CoSi₃, in space group C2/m, is level with the crystal, and has nearly the same volume.", "Against the structure on which the magnetic orders were first compared, the lowest one's relaxation strains the crystal by up to 1.2% and shifts atoms by up to 0.25 Å."]}, "run_times": {"relaxation_and_ground_state": ["The learned potential PET-OMat, first guess at the structure, which DFT may not use (14 atoms): 10 s on 4 vCPUs (AMD EPYC).", "r²SCAN single point (14 atoms, 36 k-points, spin-polarised): 29 s on 4 vCPUs (AMD EPYC).", "r²SCAN single point, 42 runs: from 9 s (14 atoms, 135 k-points, light settings) to 2.3 min (28 atoms, 144 k-points, spin-polarised) on 16 vCPUs, summing to 30 min.", "r²SCAN relaxation, 6 runs (spin-polarised): from 79 s (14 atoms, 144 k-points, 6 steps) to 4.1 min (28 atoms, 72 k-points, 10 steps) on 16 vCPUs, summing to 14 min.", "r²SCAN single point with band energies (28 atoms, 144 k-points, bands at 208 k-points, spin-polarised): 3.0 min on 16 vCPUs (AMD EPYC).", "Together these used 13 vCPU-hours."]}}